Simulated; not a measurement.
{"formula": "HgNi5Br12", "space_group": "C2/m", "property": "orbital make-up of the electronic states", "method": {"name": "r²SCAN+U+rVV10 (U = 2.4 eV on Ni), with Löwdin's projections of the states", "program": "our DFT code", "known_error": "In our tests on eleven compounds of Cr to Ni, VASP's U, which acts on other orbitals than our DFT code's, gave the d states 1 to 9 points more of the valence edge, in one made the lowest empty state another band's, and moved the d states' centre up by up to 0.4 eV and the anion's p down by up to 0.6 in the five where those were compared, while another choice of orbitals often changes a share by 10 to 60% of itself."}, "notes": ["Our DFT code projects the states on free atoms' orbitals, made orthogonal by Löwdin's method, and our own script averages over energy, so counts and shares are approximate.", "A shell's centre is the mean energy of the middle 80% of its filled states, over all its element's atoms, and its marks are the means around their 10% and 90% points. Its count includes its share of the bonds, so a formally empty shell has one too.", "Energies are from the valence-band top, and states are counted down to −12 eV, or −17 for Hg 5d and Br 4p. A shell may have gaps between its marks, so its centre is a mean and needn't be a level. Weight in a distant band can pull a mark far out, and the centre too.", "The U lowers the filled states of the shell that it acts on and raises the empty ones, so these figures depend on its size.", "The shares of the highest filled and the lowest empty state are means over any states that are degenerate with them. Those within 0.3 eV can differ, since a flatter band nearby can outweigh that state.", "The rest of the states lies in shells that aren't named, such as most elements' outer s, or in no orbital, as between the atoms. Most metals' empty p shells aren't projected on, so their neighbours' counts and shares take in part of that weight.", "These states are calculated without spin–orbit coupling, which would split Br 4p and Hg 5d.", "The remaining notes are on the crystal's structure and ground state.", "In our tests on five chlorides and bromides, the gap in r²SCAN with a U was up to 1.5 eV too narrow.", "With spin–orbit coupling a gap in r²SCAN+U+rVV10 is usually too narrow, so it needn't be nearer the real one than the gap without.", "r²SCAN+U+rVV10 can choose the wrong magnetic order, or give one to a crystal that really has none."], "structure": {"cell": {"a": 6.452, "b": 11.175, "c": 12.47, "beta": 99.93}, "sites": [["Hg", "2a", 0, 0, 0], ["Ni", "2d", 0, 0.5, 0.5], ["Ni", "4g", 0, 0.3333, 0], ["Ni", "4h", 0, 0.1665, 0.5], ["Br", "4i", 0.1279, 0, 0.3845], ["Br", "4i", 0.32, 0, 0.8776], ["Br", "8j", 0.1287, 0.3335, 0.3858], ["Br", "8j", 0.2212, 0.1804, 0.1225]], "relaxed_in": "r²SCAN+U+rVV10 (U = 2.4 eV on Ni)", "starting_structure": "a calculated one from the Alexandria database"}, "values": {"filled_shells": {"Hg 5d": {"electrons_per_atom": 10.0, "centre_eV": -5.82, "lower_mark_eV": -6.1, "upper_mark_eV": -4.0}, "Ni 3d": {"electrons_per_atom": 8.3, "centre_eV": -3.55, "lower_mark_eV": -5.3, "upper_mark_eV": -1.8}, "Br 4p": {"electrons_per_atom": 5.5, "centre_eV": -2.17, "lower_mark_eV": -4.5, "upper_mark_eV": -0.5}}, "shares_within_0.3_eV_of_the_valence_band_top_percent": {"Br 4p": 89, "Hg 5d": 5, "Ni 3d": 5, "the rest": 1}, "shares_within_0.3_eV_of_the_conduction_band_bottom_percent": {"Ni 3d": 78, "Br 4p": 19, "the rest": 3}, "shares_of_the_highest_filled_state_percent": {"Br 4p": 89, "Ni 3d": 6, "Hg 5d": 4}, "shares_of_the_lowest_empty_state_percent": {"Ni 3d": 81, "Br 4p": 15, "the rest": 4}, "other_spins_edge_below_the_valence_band_top_eV": 0.07, "other_spins_edge_above_the_conduction_band_bottom_eV": 0.12, "top_and_bottom_have_opposite_spins": false}, "ground_state": {"method": "r²SCAN+U+rVV10", "program": "our DFT code", "energy_above_hull_meV_per_atom": 17, "magnetic_order": "ferrimagnetic"}, "run_times": {"this_property": ["Our DFT code, r²SCAN+U+rVV10 single point with density of states (18 atoms, 75 k-points, 500-point k-mesh for the density of states, spin-polarised): 3.9 min on 16 vCPUs (Intel Xeon)."]}}